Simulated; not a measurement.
{"formula": "Sr3In2P4", "space_group": "Pnnm", "property": "point defect", "of": {"defect": "P vacancy", "site": ["P", "4g", 0.2388, 0.5676, 0]}, "method": {"name": "HSE06 supercell at one k-point, with the atoms held where r²SCAN+rVV10 left them after a search in PBEsol, and corrected for its size", "program": "VASP 6.6.1, with our DFT code for the band gap and the permittivities, and pydefect 0.10.1 for the correction", "known_error": "Seven anion vacancies' levels were 0.5 eV from measured ones on average."}, "notes": ["Charges from +3 to −1 were calculated, in a supercell of 72 atoms whose images lie 11.0 Å apart. There, at one mean-value k-point, away from Γ, VASP relaxed eleven defect structures with PBEsol, and then, with r²SCAN+rVV10, the best at each charge that the defect held. A relaxation stops, often at its first step in the second functional, once it is predicted to gain under 4 meV more in the first or 8 meV in the second, and that gain is counted. One that runs out of steps may have up to 50 meV left. The size correction (after Kumagai and Oba) uses a static permittivity of 14.8 to 17.5 by axis. Of two sites it is on the one that is lowest at a charge of +3, by 0.23 eV in PBEsol. Its other charges were started only there, and on another site its levels may differ."], "caution": "Some of these results are doubtful; see the notes after them.", "values": {"host_band_gap_eV": 1.33, "stable_charges": [1, 0, -1], "transition_levels": [{"charges": "+1/0", "above_valence_band_eV": 0.94, "below_conduction_band_eV": 0.39}, {"charges": "0/-1", "above_valence_band_eV": 1.1, "below_conduction_band_eV": 0.23}]}, "structure": {"cell": {"a": 6.849, "b": 16.289, "c": 4.297}, "sites": [["Sr", "2a", 0, 0, 0], ["Sr", "4g", 0.2883, 0.1985, 0], ["In", "4g", 0.1341, 0.4146, 0], ["P", "4g", 0.2388, 0.5676, 0], ["P", "4g", 0.2453, 0.8339, 0]], "relaxed_in": "r²SCAN+rVV10", "starting_structure": "a calculated one from the Materials Project"}, "ground_state": {"method": "r²SCAN+rVV10", "program": "our DFT code", "energy_above_hull_meV_per_atom": 0, "magnetic_order": "none"}, "notes_on_the_results": {"notes": ["VASP then ran HSE06 on five of the defect's structures and on the perfect cell, with the atoms held. Those are the states that were stable in r²SCAN or might become so, and the hybrid hasn't tested any other charge. The valence-band top is the perfect cell's highest level, moved by r²SCAN's step from its k-point to the true top, and the gap of 1.3 eV is HSE06's by our DFT code.", "As the Fermi level rises through the gap, the defect's charge goes from +1 to 0, then −1. (+1/0) lies 0.94 eV above the valence-band top and 0.39 eV below the conduction-band bottom. (0/−1) lies 1.10 eV above the valence-band top and 0.23 eV below the conduction-band bottom.", "Counting from the valence-band top, the study from r²SCAN+rVV10's energies, in the same gap, has (+1/0) at 0.81 eV; (0/−1) unsettled at 1.20 eV. That study's energy at a charge of 0 isn't plain r²SCAN's, whose self-interaction tends to spread a carrier. The trapped electron's energy is taken from its orbital, as calculated in the same structure without that carrier. Not all of that study's levels are settled.", "At a charge of +1, its 2 nearest In (at first 2.58 Å away) move about 0.15 Å inwards, and its 4 nearest Sr (at first 3.01 to 3.03 Å away) move about 0.05 Å outwards. At a charge of 0, with one unpaired electron and 47% of the atoms' spin on two In, its 2 nearest In (at first 2.58 Å away) move about 0.25 Å inwards, and its 4 nearest Sr (at first 3.01 to 3.03 Å away) move about 0.05 Å outwards. At a charge of −1, its 2 nearest In (at first 2.58 Å away) move about 0.3 Å inwards, and its 4 nearest Sr (at first 3.01 to 3.03 Å away) move by under 0.05 Å on average.", "With self-interaction taken out, the study in r²SCAN traps an electron 0.52 eV from the conduction-band bottom, at a charge of 0. Methods can differ by half an eV or more on such a carrier, even on one structure.", "The charge 0 is stable by only 0.08 eV, which is within this method's error, so it may not be stable at all.", "The remaining notes are on the crystal's structure and ground state.", "Learned potentials relaxed some other structures of this formula and put them higher, and DFT didn't calculate them, so one may still be lower.", "At its size, the gap in r²SCAN+rVV10 is typically 20 to 40% too narrow, by our tests, and can be under half the real one."]}, "run_times": {"this_property": ["Our DFT code, r²SCAN single point, 2 runs (18 atoms): 14 s (24 k-points) and 25 s (84 k-points) on 4 vCPUs (AMD EPYC).", "Our DFT code, r²SCAN single point with band energies (18 atoms, 24 k-points, bands at 44 k-points): 10 s on 16 vCPUs (AMD EPYC).", "Our DFT code, r²SCAN single point with band energies (18 atoms, 24 k-points, bands at 4 k-points): 10 s on 4 vCPUs (AMD EPYC).", "Our DFT code, HSE06 single point (18 atoms, 30 k-points): 86 s on 32 vCPUs (AMD EPYC).", "Our DFT code, r²SCAN single point with band energies (18 atoms, 64 k-points, bands at 4 k-points): 21 s on 4 vCPUs (AMD EPYC).", "Our DFT code, r²SCAN DFPT Γ-point phonons, permittivity and Born charges with their ground state (18 atoms, 48 k-points, 234-point k-mesh for the density and further k-points of its own for the field's response): 3.0 min on 16 vCPUs (AMD EPYC).", "pydefect, finite-size charge corrections, 20 runs: 2 to 3 s each on 4 vCPUs, summing to 46 s.", "Its runs, timed or not, include those on the perfect crystal, and the semilocal search for the defect's structures."]}}